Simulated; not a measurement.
{"formula": "Y3Sc4S8", "space_group": "C2/m", "property": "optical response and colour of a metal", "method": {"name": "r²SCAN", "program": "dft", "known_error": "In our tests on 21 metals, its reflectance near 633 nm missed the measured one by 4 percentage points in the median, but by 19 to 28 in copper, TiN and AuAl₂, and in an earlier test by 38 in VN."}, "notes": ["The spectrum is that of independent particles, without local fields or spin–orbit coupling. The free electrons' damping isn't calculated, but taken as 0.1 eV. The transitions between bands are smeared by 0.1 eV, and their lifetimes, which would smooth peaks and dips, are left out.", "A reflectance is a flat surface's at normal incidence, and the colour is that of its mirror reflection in daylight. They and ε are means over polarisations. The film is free-standing and has that mean ε, and the sunlight is AM1.5G. The sphere is far smaller than the wavelength, and a value for a range is a mean over photon energy. The dip is the lowest clear local minimum from 390 to 750 nm, and its place is only rough.", "The lowest plasmon is taken as the first energy at which ε₁ rises through zero with an ε₂ under 2, or under 5 if that zero is sharp. The strongest peak of energy loss can lie far higher."], "structure": {"cell": {"a": 10.711, "b": 10.709, "c": 7.536, "beta": 134.67}, "sites": [["Y", "2a", 0, 0, 0], ["Y", "4f", 0.25, 0.25, 0.5], ["Sc", "2b", 0, 0.5, 0], ["Sc", "2d", 0, 0.5, 0.5], ["Sc", "4e", 0.25, 0.25, 0], ["S", "4g", 0, 0.2552, 0], ["S", "4h", 0, 0.2547, 0.5], ["S", "4i", 0.2596, 0, 0.0086], ["S", "4i", 0.2601, 0, 0.5105]], "relaxed_in": "r²SCAN", "starting_structure": "a calculated one from the Alexandria database"}, "values": {"unscreened_plasma_energy_of_free_electrons_eV": 4.32, "polarisation_of_plasmon_and_onset": "none, as they are those of the mean ε", "lowest_plasmon_eV": 2.17, "interband_onset_eV": null, "width_of_clear_window_above_plasmon_eV": 0.0, "reflectance_percent": {"450 nm": 8, "550 nm": 11, "633 nm": 45, "650 nm": 52}, "permittivity_at_633_nm": {"ε1": -1.4, "ε2": 1.5}, "dip_in_reflectance": {"wavelength_nm": 510, "reflectance_percent": 5}, "interband_ε2": {"0.5 eV": 13, "0.75 eV": 9.0, "1 eV": 3.8, "1.25 eV": 2.1, "1.5 eV": 1.6, "2 eV": 1.3, "3 eV": 0.88, "5 eV": 5.4}, "plasmonic_quality_−ε1/ε2_at_633_nm": 0.91, "colour_CIELAB": {"L*": 48, "a*": 37, "b*": 26, "C*": 45}, "sunlight_absorbed_by_an_opaque_piece_percent": 44, "daylight_through_a_10_nm_film_percent": 86, "width_of_hyperbolic_range_eV": 0.0, "absorption_of_a_small_sphere_in_water_um2_per_um3": {"400 to 700 nm": 23, "700 to 1350 nm": 26}, "mean_interband_ε2_from_800_to_2500_nm": 5.2}, "ground_state": {"method": "r²SCAN", "program": "dft", "energy_above_hull_meV_per_atom": 25, "magnetic_order": "none"}, "notes_on_the_results": {"notes": ["With the transitions between bands, the lowest plasmon lies at 2.17 eV, where the mean ε₁ rises through zero and ε₂, with the free electrons' part, is 1.4.", "Up to 8 eV, the mean ε₂ of the transitions between bands has a local peak of 8.2 at 6.1 eV. It is already over 1 at 0.3 eV, the lowest energy that is looked at, so no onset is given. But it falls under 1 higher up. Counting only energies below 5 eV, it stays there longest from 2.82 eV, and that stretch ends at 3.25 eV. It is over 1 at the plasmon, so no clear window, in which it would stay under 1, opens there.", "At 633 nm, by axis, ε is −1.6 + 1.4i at 32° from c, −1.4 + 1.4i along b and −1.0 + 1.7i at 13° from a. Depending on the polarisation, the reflectance runs from 37 to 50%, a contrast of 13 points.", "Between 0.5 and 5 eV, a small sphere of it in water absorbs with its most prominent peak at 1.75 eV, where its cross-section for each volume is 113 μm² per μm³ and ε is −3.5 + 1.5i for the polarisation that absorbs most. The sphere's plasmon needs ε₁ near −3.5 and a small ε₂.", "From 7.69 eV to 8 eV, the highest that is looked at, ε₁ is negative for one polarisation and positive for another, and that is the widest of several such stretches. But to count as hyperbolic it has to be larger in size than ε₂ in both, and no such range is 0.05 eV wide. Within that stretch it comes nearest at 7.88 eV, where ε is −0.88 + 6.0i along a and 0.84 + 5.3i perpendicular to the ab plane."]}, "run_times": {"this_property": ["r²SCAN single point with independent-particle optics (15 atoms, 192 k-points, 96-point k-mesh for the optics, 187 bands, k·p interpolation between the k-points): 53 s on 16 vCPUs (AMD EPYC)."]}}